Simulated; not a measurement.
{"conductor": "Al3Ir (space group P6_3/mmc)", "space_group": "P6_3/mmc (194)", "shape": "a free-standing (11-20) film", "atoms_in_the_bare_cut's_repeat": "Al12Ir4", "nominal_thickness_nm_at_r²SCAN's_lattice": 0.43, "series": ["The (11-20) films of Al3Ir (space group P6_3/mmc)"], "about": "The ballistic conductance counts the channels that are open along the current, with the atoms at rest. It's the most that this perfect periodic structure could pass, with ideal contacts, and isn't a resistivity: a real line conducts far less once it's longer than a mean free path, and roughness can scatter its surface's states most.", "method": "Plane-wave PAW DFT in VASP, in r²SCAN, PBEsol, RPBE and PBEsol+SOC, at 450 eV, with the datasets Al and Ir, about 15 Å of vacuum and no dipole correction. The structure is r²SCAN's, and in PBEsol and RPBE it's scaled evenly to that method's own bulk volume, without being relaxed again. PBEsol+SOC adds spin–orbit coupling to PBEsol's converged potential, without further self-consistency. The self-consistent run, which gives the work function, has a Gaussian smearing of 0.06 eV, and k-points that span 60 Å or more. In its fixed potential we took the bands and their slopes at 42 k-points in r²SCAN. Our own script then continued each level linearly across its cell of that mesh, found the chemical potential at 300 K, and averaged the number of open channels over the electrons' energies. The bulk's values are calculated likewise, along the same direction. The nominal thickness is that of a layer that holds the conductor's atoms at the bulk's mean volume for an atom. The excess energy is at 0 K, over as much of the bulk crystal as its atoms make. 1 fΩ m² is 10⁻¹⁵ Ω m², and one quantum is 77.5 µS.", "structure_found_by": "It's a flat cut through the crystal. It keeps r²SCAN's bulk lattice along its plane, in the shortest repeat. PBEsol relaxed all its atoms, both as cut and from a shaken start with no symmetry. The shaken one ended no lower, to within 6 meV, so r²SCAN then relaxed the other. Longer repeats and other packings weren't searched, so it needn't be the lowest form, and a real film might reconstruct or break up. r²SCAN's relaxation has 0.1 eV of smearing, and k-points that span 40 Å or more. With those it also tried a start with parallel moments and one with mixed signs. No moment of 0.1 μB stayed that lowers the cell by 3 meV, so the final runs start with no spin.", "tests": "Our sums gave free electrons' exact conductance within 1% in one, two and three dimensions, but they can miscount at a node or a small gap, usually upwards, unless the mesh there is very fine. Several metals' bulk conductances are within about 1% of those that a second code, our DFT code, gave by another method, and CoSi's and CuAl2's within 3%. A finer mesh moved most tested bulks' by at most about 1%. In seven films, of Cu, Ru, Mo, NiAl, MoP, CoSi and NbAs, a cutoff of 600 eV, 5 Å more vacuum, denser k-points or a finer mesh for the bands moved r²SCAN's conductance by at most 1.1%, its excess energy by 0.4% and its work function by 0.03 eV (0.7%). ", "lab_check": "The conductance hasn't been checked against measurements. The work functions missed our check, on 24 clean faces of ten elements, in films of 1.5 nm or more, against Derry, Kern and Worth's recommended values (as arXiv:1902.07811 quotes them). On average r²SCAN's were 0.28 eV (5.9%) off, PBEsol's 0.20 eV (4.2%) and RPBE's 0.41 eV (8.7%), mostly too low, where our mark was 5%. Their changes between faces were 38 to 43% off, against a mark of 35%, though about 89% had the right sign.", "results": {"r²SCAN": {"ballistic_conductance_along": {"[1-100]": {"in_quanta_of_2e2_over_h_per_nm_of_width": 2.79, "per_area_of_the_cross_section_per_fOhm_m2": 0.506, "the_bulk's_per_fOhm_m2": 0.234, "over_the_bulk's": 2.16, "quanta_with_the_chemical_potential_shifted_by_eV": {"-0.2": 2.69, "-0.1": 2.26, "+0.1": 3.85, "+0.2": 3.56}, "conductivity_over_the_bulk's_if_all_states_had_one_lifetime": 1.52}, "[0001]": {"in_quanta_of_2e2_over_h_per_nm_of_width": 3.09, "per_area_of_the_cross_section_per_fOhm_m2": 0.56, "the_bulk's_per_fOhm_m2": 0.333, "over_the_bulk's": 1.68, "quanta_with_the_chemical_potential_shifted_by_eV": {"-0.2": 2.85, "-0.1": 2.76, "+0.1": 3.74, "+0.2": 3.65}, "conductivity_over_the_bulk's_if_all_states_had_one_lifetime": 1.72}}, "density_of_states_at_the_chemical_potential_per_eV_and_atom_of_the_conductor": 0.378, "the_bulk's_density_of_states": 0.224, "work_function_eV": 4.65, "excess_energy_eV_per_atom": 0.685, "excess_energy_per_nominal_surface_J_m2": 1.53}, "PBEsol": {"lengths_scaled_by": 0.9998, "ballistic_conductance_along": {"[1-100]": {"in_quanta_of_2e2_over_h_per_nm_of_width": 2.74, "per_area_of_the_cross_section_per_fOhm_m2": 0.498, "the_bulk's_per_fOhm_m2": 0.264, "over_the_bulk's": 1.88, "quanta_with_the_chemical_potential_shifted_by_eV": {"-0.2": 2.7, "-0.1": 2.29, "+0.1": 3.85, "+0.2": 3.5}, "conductivity_over_the_bulk's_if_all_states_had_one_lifetime": 1.24}, "[0001]": {"in_quanta_of_2e2_over_h_per_nm_of_width": 3.05, "per_area_of_the_cross_section_per_fOhm_m2": 0.554, "the_bulk's_per_fOhm_m2": 0.392, "over_the_bulk's": 1.41, "quanta_with_the_chemical_potential_shifted_by_eV": {"-0.2": 2.89, "-0.1": 2.79, "+0.1": 3.74, "+0.2": 3.64}, "conductivity_over_the_bulk's_if_all_states_had_one_lifetime": 1.44}}, "density_of_states_at_the_chemical_potential_per_eV_and_atom_of_the_conductor": 0.39, "the_bulk's_density_of_states": 0.249, "work_function_eV": 4.62, "excess_energy_eV_per_atom": 0.686, "excess_energy_per_nominal_surface_J_m2": 1.54}, "RPBE": {"lengths_scaled_by": 1.0118, "ballistic_conductance_along": {"[1-100]": {"in_quanta_of_2e2_over_h_per_nm_of_width": 2.62, "per_area_of_the_cross_section_per_fOhm_m2": 0.471, "the_bulk's_per_fOhm_m2": 0.255, "over_the_bulk's": 1.85, "quanta_with_the_chemical_potential_shifted_by_eV": {"-0.2": 2.69, "-0.1": 2.28, "+0.1": 3.72, "+0.2": 3.24}, "conductivity_over_the_bulk's_if_all_states_had_one_lifetime": 1.23}, "[0001]": {"in_quanta_of_2e2_over_h_per_nm_of_width": 2.86, "per_area_of_the_cross_section_per_fOhm_m2": 0.513, "the_bulk's_per_fOhm_m2": 0.377, "over_the_bulk's": 1.36, "quanta_with_the_chemical_potential_shifted_by_eV": {"-0.2": 2.97, "-0.1": 2.72, "+0.1": 3.51, "+0.2": 3.49}, "conductivity_over_the_bulk's_if_all_states_had_one_lifetime": 1.37}}, "density_of_states_at_the_chemical_potential_per_eV_and_atom_of_the_conductor": 0.386, "the_bulk's_density_of_states": 0.251, "work_function_eV": 4.47, "excess_energy_eV_per_atom": 0.573, "excess_energy_per_nominal_surface_J_m2": 1.25}, "PBEsol+SOC": {"lengths_scaled_by": 0.9998, "ballistic_conductance_along": {"[1-100]": {"in_quanta_of_2e2_over_h_per_nm_of_width": 2.38, "per_area_of_the_cross_section_per_fOhm_m2": 0.432, "the_bulk's_per_fOhm_m2": 0.261, "over_the_bulk's": 1.66, "quanta_with_the_chemical_potential_shifted_by_eV": {"-0.2": 2.42, "-0.1": 1.92, "+0.1": 3.45, "+0.2": 3.09}, "conductivity_over_the_bulk's_if_all_states_had_one_lifetime": 1.01}, "[0001]": {"in_quanta_of_2e2_over_h_per_nm_of_width": 2.75, "per_area_of_the_cross_section_per_fOhm_m2": 0.5, "the_bulk's_per_fOhm_m2": 0.379, "over_the_bulk's": 1.32, "quanta_with_the_chemical_potential_shifted_by_eV": {"-0.2": 2.74, "-0.1": 2.55, "+0.1": 3.28, "+0.2": 3.03}, "conductivity_over_the_bulk's_if_all_states_had_one_lifetime": 1.34}}, "density_of_states_at_the_chemical_potential_per_eV_and_atom_of_the_conductor": 0.391, "the_bulk's_density_of_states": 0.254}}, "agreement_on_the_conductance_per_area": {"[1-100]": {"range_across_methods_as_percent_of_their_mean": 16, "it_is": "above the bulk's in every method"}, "[0001]": {"range_across_methods_as_percent_of_their_mean": 11, "it_is": "above the bulk's in every method"}}, "inside_the_film": {"about": "In r²SCAN. The shares of the conductance along [1-100] weigh each state by its projections on the atoms' spheres, which favour d orbitals.", "layers": 2, "spacings_of_the_top_layers_in_the_bulk_and_here_A": [[2.135, 2.058]], "percent_of_the_conductance_by_layer_from_the_top": [["Al6Ir2", 50.0], ["Al6Ir2", 50.0]]}, "structure_in_r²SCAN": {"repeat_A": [[7.3947, 0.0, 0.0], [0.0, 7.7377, 0.0]], "currents'_directions": {"[1-100]": [1.0, 0.0, 0.0], "[0001]": [0.0, -1.0, 0.0]}, "atoms_A": [["Ir", 1.071, 1.934, 7.759], ["Ir", 6.324, -1.934, 7.759], ["Al", 6.205, 0.596, 7.544], ["Al", 1.189, 4.464, 7.544], ["Al", 1.189, -0.596, 7.544], ["Al", 6.205, 3.273, 7.544], ["Al", 3.493, 1.934, 7.238], ["Al", 3.902, -1.934, 7.238], ["Ir", 4.768, 1.934, 9.341], ["Ir", 2.626, -1.934, 9.341], ["Al", 2.508, 0.596, 9.556], ["Al", 4.887, 4.464, 9.556], ["Al", 4.887, -0.596, 9.556], ["Al", 2.508, 3.273, 9.556], ["Al", -0.204, 1.934, 9.862], ["Al", 0.204, -1.934, 9.862]]}, "run_times": ["r²SCAN relaxation of a bulk crystal, in VASP, 2 runs (8 atoms): 83 to 162 s each on 16 vCPUs (AMD EPYC, Intel Xeon).", "r²SCAN bands of a bulk crystal, in VASP (8 atoms): 291 s on 32 vCPUs (AMD EPYC).", "PBEsol relaxation of a bulk crystal, in VASP, 2 runs (8 atoms): 23 to 60 s each on 16 vCPUs (AMD EPYC, Intel Xeon).", "PBEsol bands of a bulk crystal, in VASP (8 atoms): 120 s on 32 vCPUs (Intel Xeon).", "RPBE relaxation of a bulk crystal, in VASP, 2 runs (8 atoms): 17 to 88 s each on 16 vCPUs (AMD EPYC).", "RPBE bands of a bulk crystal, in VASP (8 atoms): 118 s on 32 vCPUs (AMD EPYC).", "PBEsol bands with spin–orbit coupling of a bulk crystal, in VASP (8 atoms): 582 s on 32 vCPUs (Intel Xeon).", "PBEsol relaxation of a film, in VASP, 2 runs (16 atoms): 209 to 332 s each on 32 vCPUs (AMD EPYC, Intel Xeon).", "r²SCAN relaxation of a film, in VASP (16 atoms): 347 s on 32 vCPUs (AMD EPYC).", "r²SCAN single point of a film, in VASP, 2 runs (16 atoms): 250 to 272 s each on 32 vCPUs (AMD EPYC).", "r²SCAN bands of a film, in VASP (16 atoms): 1,332 s on 32 vCPUs (AMD EPYC).", "r²SCAN single point of a bulk crystal, in VASP (8 atoms): 347 s on 16 vCPUs (AMD EPYC).", "PBEsol bands of a film, in VASP (16 atoms): 442 s on 32 vCPUs (AMD EPYC).", "PBEsol single point of a bulk crystal, in VASP (8 atoms): 83 s on 16 vCPUs (Intel Xeon).", "RPBE bands of a film, in VASP (16 atoms): 336 s on 32 vCPUs (Intel Xeon).", "RPBE single point of a bulk crystal, in VASP (8 atoms): 83 s on 16 vCPUs (AMD EPYC).", "PBEsol bands with spin–orbit coupling of a film, in VASP (16 atoms): 1,322 s on 32 vCPUs (AMD EPYC)."]}